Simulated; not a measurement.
{"material": "amorphous SiO₂/largely crystalline HfO₂ with an oxide layer of 50% Dy and 50% Pa", "family": "dipole layers between amorphous silica and largely crystalline hafnia", "design": {"dopant": "Dy", "codopant": "Pa", "share": 50}, "added_cations_1e14_per_cm2": {"Dy": 3.63, "Pa": 3.63}, "method": "Learned potentials made this structure. NEP89 quenched the two films, and PET-MAD relaxed them, and then, with every mass set to 25 u, melted the middle of the stack at 5000 K, held it at 3200 K for 4.5 ps, cooled it to 1400 K in 9 ps and then to 100 K, and relaxed it. r²SCAN in our DFT code at 500 eV (PAW, Γ point, dipole correction) then relaxed it for up to 12 steps, towards 0.12 eV/Å. Atoms tagged 0 stayed where the potentials put them, and those tagged 2 moved as one body. The undoped stacks' and crystalline oxides' values were calculated beforehand in our DFT code, with the same PAW files. A threshold shift is the vacuum step of a blank, which is the same stack with a layer of HfO₂, less this stack's. The learned potential is poor for open 4f shells, so it melted Y in place of Dy, and only the DFT relaxation tells the two apart. There Dy is trivalent, with its 4f electrons held in the core, so their levels are left out of the gap.", "check_against_measurements": "This method missed its check: for six elements, differences between mean shifts were 0.32 V off, where 0.25 was allowed and predicting no change gives 0.44. That supports a large change's direction, and not its size. The other quantities are unchecked. Measured with Dy alone, in other stacks: about −0.25 V from a 1 nm cap, of which an unknown share reached the interface (Van Elshocht et al., Journal of Vacuum Science and Technology B 27, 209, 2009). No measured shift was compared for Pa.", "limits": "There is no silicon channel, gate metal or fixed charge, and the layer was put at the interface by hand. The potentials have no explicit long-range electrostatics. PET-MAD's energies favour large dipoles more than r²SCAN's do, so it probably exaggerates differences between layers. The slab's free faces can set its gap. The melt's height is fixed by an assumed volume for each oxide, which the added thickness mostly repeats.", "note": "This is one small glass. Its step scatters from glass to glass by 0.6 to 1.2 V, depending on the layer, so only the mean of many is a prediction. A state's shares are as our DFT code divides it among the atoms, and another division would give other shares.", "caution": "Some of these results are doubtful; see the notes after them.", "zero_of_the_shifts": "The blank only adds HfO₂ to HfO₂, which should shift nothing, yet its vacuum step lies 0.26 ± 0.05 V from that of the stack with no layer, for an unknown cause. So the zero of these shifts is unsure by about that much, and those from the blank were mostly more negative than the measured ones. This layer's mean shift is negative from the blank and positive from the stack with no layer, so the calculation doesn't show which way it moves a threshold.", "threshold_shift_of_all_cells_V": {"mean": -0.192, "standard_error": 0.068, "cells": 128, "mean_from_the_stack_with_no_layer": 0.073}, "r2SCAN": {"vacuum_step_hafnia_less_silica_eV": -1.509, "slab_gap_eV": 2.922, "highest_filled_state_shares": {"O": 0.94, "Si": 0.02, "Hf": 0.0, "Dy": 0.02, "Pa": 0.02}, "lowest_empty_state_shares": {"O": 0.11, "Si": 0.0, "Hf": 0.01, "Dy": 0.0, "Pa": 0.87}, "threshold_shift_V": 0.625, "largest_force_left_eV_per_angstrom": 0.57, "dopants": {"Dy": {"effective_coordination_number": 5.15, "oxygen_bond_angstrom": 2.258, "share_of_its_oxygens_on_Si": 0.44, "share_of_its_oxygens_on_Hf": 0.56}, "Pa": {"effective_coordination_number": 5.46, "oxygen_bond_angstrom": 2.177, "share_of_its_oxygens_on_Si": 0.2, "share_of_its_oxygens_on_Hf": 0.65}}, "Si_O_Si_bridges": 42, "oxygens_on_one_Si": 12, "O_O_bonds": 0}, "structure_from_the_learned_potentials": {"cell_angstrom": [10.5, 10.5, 29.0], "elements": "O Si O O O O Si O O O Si O O Si O O Si Si Si O O Si O O O Si Si O Si O O O Si O O Si Si O O Si O Si O Si O O O O Si Si O O Si O O Si O O Si O O O O O O O Si O O O Si O O O Hf O O O O O Hf O O Hf O O Hf O O O Hf O O O Hf O O O Hf O Hf O O O O O O O O O O O Hf O O Hf Hf Hf O O Hf O O Hf Hf Hf Hf Hf Hf Hf O O O Hf Hf Hf O O O O O O Hf O O Dy O O O Pa O O O Dy Pa O O O Dy Dy Pa O O Pa O O O O", "tags": "010010001011001101110100101100110100100110001000000100100001011101101111112212221112112212212112212111222112122222112122222121222111111121111212111111111111111111111111", "positions_angstrom": [[7.891, 5.193, 6.143], [9.279, 1.345, 10.329], [6.822, 0.282, 7.873], [1.609, 0.13, 7.824], [2.141, 3.481, 11.532], [0.536, 1.276, 5.702], [8.693, 3.921, 6.808], [8.406, 7.182, 7.845], [3.638, 8.791, 11.783], [0.491, 7.145, 7.737], [8.712, 4.889, 9.915], [7.927, 1.972, 9.652], [2.058, 3.404, 5.194], [9.74, 7.282, 8.783], [7.221, 5.383, 10.202], [7.054, 8.917, 9.706], [4.563, 2.6, 8.082], [3.913, 8.629, 10.239], [4.896, 2.871, 15.733], [9.223, 4.145, 11.288], [5.439, 8.671, 7.577], [8.346, 8.997, 10.672], [3.94, 5.146, 5.055], [1.858, 6.798, 5.464], [4.362, 4.687, 11.737], [4.308, 0.776, 5.753], [3.41, 4.074, 10.59], [1.984, 1.416, 10.032], [6.03, 9.64, 8.727], [7.02, 7.79, 5.67], [2.599, 8.653, 14.16], [1.986, 1.086, 12.725], [7.302, 1.797, 8.139], [9.62, 8.586, 9.734], [4.41, 7.724, 5.309], [0.564, 7.515, 6.141], [5.35, 10.415, 15.124], [9.622, 7.086, 5.513], [4.414, 2.258, 5.005], [1.488, 1.925, 11.498], [8.678, 0.03, 11.054], [1.221, 1.483, 8.626], [6.127, 2.892, 8.18], [3.434, 6.524, 5.791], [7.012, 7.713, 15.205], [3.928, 3.719, 7.128], [5.436, 10.142, 5.396], [4.317, 1.161, 7.345], [8.194, 6.815, 6.264], [3.628, 3.622, 5.539], [8.135, 2.38, 6.855], [9.846, 9.768, 13.331], [0.884, 2.815, 6.123], [3.536, 6.479, 7.401], [10.151, 1.281, 8.959], [1.424, 10.497, 6.202], [8.848, 4.271, 8.368], [2.868, 0.084, 5.465], [5.616, 8.594, 5.96], [9.825, 6.084, 9.84], [0.703, 9.109, 5.883], [4.715, 7.153, 9.958], [4.792, 4.192, 14.758], [4.716, 9.921, 9.663], [10.112, 3.799, 6.034], [4.008, 2.935, 9.587], [3.39, 6.645, 8.99], [1.507, 2.741, 7.639], [2.833, 5.288, 9.65], [7.891, 8.161, 11.996], [3.973, 8.494, 13.353], [2.64, 8.078, 9.356], [6.662, 1.024, 20.341], [10.072, 3.222, 20.063], [10.114, 0.597, 22.466], [8.367, 9.981, 22.179], [6.539, 8.452, 19.825], [6.615, 9.659, 23.991], [8.365, 7.257, 21.987], [8.362, 2.008, 21.98], [8.456, 1.916, 19.866], [1.292, 8.614, 16.879], [3.646, 3.069, 16.736], [4.863, 8.512, 23.568], [10.29, 5.912, 20.299], [9.767, 0.209, 15.883], [1.363, 8.513, 23.572], [1.363, 4.735, 22.182], [5.23, 3.54, 19.238], [4.863, 9.982, 22.176], [8.363, 3.259, 23.566], [6.828, 5.358, 16.517], [8.364, 4.732, 22.179], [10.26, 8.467, 19.629], [10.145, 4.502, 18.489], [3.115, 1.966, 23.935], [3.118, 7.218, 23.944], [2.81, 6.03, 15.579], [6.614, 5.846, 22.47], [3.159, 8.484, 19.052], [0.999, 6.719, 15.934], [4.66, 7.013, 13.51], [4.861, 4.734, 22.18], [6.61, 7.218, 23.939], [6.613, 1.967, 23.933], [3.116, 6.194, 20.367], [0.723, 5.817, 13.796], [4.86, 7.259, 21.984], [0.99, 6.139, 17.994], [4.861, 2.008, 21.979], [10.11, 1.965, 23.938], [1.363, 9.983, 22.179], [3.113, 0.597, 22.464], [1.36, 7.261, 21.989], [9.71, 7.825, 15.317], [8.235, 7.482, 19.814], [8.365, 8.511, 23.57], [1.748, 2.542, 16.558], [3.112, 9.659, 23.992], [1.36, 2.01, 21.982], [4.862, 3.259, 23.565], [10.115, 9.658, 23.995], [10.111, 7.216, 23.948], [1.396, 7.087, 19.758], [10.113, 5.849, 22.473], [1.225, 1.933, 19.871], [1.362, 3.261, 23.568], [6.615, 0.596, 22.464], [3.112, 5.849, 22.472], [8.333, 6.685, 16.488], [1.551, 3.394, 18.518], [5.089, 6.394, 18.09], [8.457, 0.756, 18.153], [6.497, 4.837, 18.51], [4.791, 7.408, 19.77], [4.871, 1.737, 19.783], [6.613, 4.407, 23.993], [3.035, 1.152, 20.422], [6.634, 5.942, 20.284], [2.245, 0.676, 16.024], [9.865, 5.401, 16.17], [10.113, 4.406, 23.995], [3.12, 9.923, 17.491], [3.111, 4.407, 23.995], [10.339, 1.928, 11.444], [5.017, 6.352, 15.752], [8.454, 5.947, 18.458], [4.407, 0.658, 18.224], [1.334, 0.553, 18.338], [10.107, 9.735, 17.844], [10.071, 0.707, 20.312], [1.454, 3.318, 14.764], [10.133, 2.882, 16.993], [1.263, 10.331, 14.274], [8.273, 9.01, 14.134], [7.895, 5.555, 13.354], [8.694, 2.799, 14.391], [8.455, 8.341, 17.754], [2.807, 4.69, 13.766], [6.161, 6.092, 11.834], [9.594, 4.512, 13.424], [8.068, 3.434, 18.553], [4.757, 1.422, 14.962], [8.325, 1.936, 16.259], [4.601, 9.416, 16.19], [6.985, 0.109, 15.301], [5.154, 9.604, 13.709], [6.324, 2.758, 16.522]]}, "structure_after_r2SCAN": {"cell_angstrom": [10.5, 10.5, 29.0], "elements": "O Si O O O O Si O O O Si O O Si O O Si Si Si O O Si O O O Si Si O Si O O O Si O O Si Si O O Si O Si O Si O O O O Si Si O O Si O O Si O O Si O O O O O O O Si O O O Si O O O Hf O O O O O Hf O O Hf O O Hf O O O Hf O O O Hf O O O Hf O Hf O O O O O O O O O O O Hf O O Hf Hf Hf O O Hf O O Hf Hf Hf Hf Hf Hf Hf O O O Hf Hf Hf O O O O O O Hf O O Dy O O O Pa O O O Dy Pa O O O Dy Dy Pa O O Pa O O O O", "tags": "010010001011001101110100101100110100100110001000000100100001011101101111112212221112112212212112212111222112122222112122222121222111111121111212111111111111111111111111", "positions_angstrom": [[7.891, 5.193, 6.143], [9.284, 1.35, 10.341], [6.822, 0.282, 7.873], [1.609, 0.13, 7.824], [2.141, 3.477, 11.474], [0.536, 1.276, 5.702], [8.693, 3.921, 6.808], [8.406, 7.182, 7.845], [3.427, 8.774, 11.666], [0.491, 7.145, 7.737], [8.738, 4.861, 9.922], [7.936, 1.984, 9.657], [2.058, 3.404, 5.194], [9.74, 7.282, 8.783], [7.232, 5.255, 10.304], [7.067, 8.902, 9.666], [4.563, 2.6, 8.082], [3.855, 8.637, 10.138], [5.276, 2.984, 15.024], [9.35, 4.122, 11.259], [5.439, 8.671, 7.577], [8.374, 8.998, 10.58], [3.94, 5.146, 5.055], [1.858, 6.798, 5.464], [4.41, 4.622, 11.628], [4.308, 0.776, 5.753], [3.392, 4.085, 10.509], [2.013, 1.396, 10.004], [6.03, 9.64, 8.727], [7.02, 7.79, 5.67], [2.809, 8.398, 14.105], [2.143, 1.044, 12.624], [7.302, 1.797, 8.139], [9.662, 8.644, 9.656], [4.41, 7.724, 5.309], [0.564, 7.515, 6.141], [5.575, 10.463, 14.635], [9.622, 7.086, 5.513], [4.414, 2.258, 5.005], [1.544, 1.904, 11.459], [8.63, 0.035, 11.047], [1.221, 1.483, 8.626], [6.127, 2.892, 8.18], [3.434, 6.524, 5.791], [7.292, 7.756, 14.86], [3.928, 3.719, 7.128], [5.436, 10.142, 5.396], [4.317, 1.161, 7.345], [8.194, 6.815, 6.264], [3.628, 3.622, 5.539], [8.135, 2.38, 6.855], [10.178, 9.505, 12.868], [0.884, 2.815, 6.123], [3.536, 6.479, 7.401], [10.155, 1.286, 8.977], [1.424, 10.497, 6.202], [8.848, 4.271, 8.368], [2.868, 0.084, 5.465], [5.616, 8.594, 5.96], [9.784, 6.118, 9.865], [0.703, 9.109, 5.883], [4.658, 7.186, 9.875], [5.452, 4.319, 14.062], [4.72, 9.933, 9.662], [10.112, 3.799, 6.034], [3.985, 2.913, 9.565], [3.347, 6.665, 8.967], [1.507, 2.741, 7.639], [2.779, 5.299, 9.619], [8.002, 8.099, 11.883], [4.095, 8.414, 13.1], [2.574, 8.106, 9.258], [6.92, 0.888, 19.789], [10.38, 3.064, 19.482], [10.392, 0.435, 21.941], [8.645, 9.818, 21.654], [6.846, 8.265, 19.349], [6.893, 9.496, 23.466], [8.643, 7.095, 21.462], [8.64, 1.845, 21.455], [8.735, 1.75, 19.369], [1.633, 8.562, 16.526], [3.758, 3.3, 15.548], [5.142, 8.349, 23.043], [10.584, 5.759, 19.777], [9.94, 0.115, 15.383], [1.641, 8.351, 23.047], [1.641, 4.572, 21.657], [5.429, 3.468, 18.784], [5.141, 9.819, 21.652], [8.641, 3.096, 23.041], [7.054, 5.322, 16.037], [8.642, 4.57, 21.655], [10.513, 8.303, 19.111], [10.478, 4.407, 18.006], [3.393, 1.804, 23.41], [3.396, 7.055, 23.419], [3.217, 5.955, 15.32], [6.892, 5.684, 21.946], [3.515, 8.433, 18.587], [1.439, 6.745, 15.439], [4.893, 7.0, 13.198], [5.14, 4.571, 21.656], [6.888, 7.056, 23.414], [6.891, 1.804, 23.409], [3.386, 6.079, 19.848], [1.233, 5.895, 13.441], [5.138, 7.096, 21.459], [1.311, 6.006, 17.518], [5.14, 1.845, 21.455], [10.388, 1.802, 23.414], [1.641, 9.82, 21.654], [3.391, 0.435, 21.94], [1.638, 7.098, 21.464], [10.057, 7.89, 15.065], [8.51, 7.239, 19.271], [8.643, 8.348, 23.045], [1.956, 2.519, 15.991], [3.39, 9.497, 23.467], [1.638, 1.847, 21.457], [5.14, 3.096, 23.041], [10.393, 9.495, 23.47], [10.389, 7.053, 23.423], [1.688, 6.986, 19.249], [10.391, 5.686, 21.949], [1.518, 1.734, 19.341], [1.64, 3.098, 23.043], [6.894, 0.433, 21.939], [3.39, 5.686, 21.948], [8.656, 6.484, 15.882], [1.949, 3.167, 17.951], [5.354, 6.255, 17.652], [8.748, 0.592, 17.65], [6.746, 4.651, 17.963], [5.07, 7.288, 19.3], [5.131, 1.648, 19.28], [6.891, 4.244, 23.468], [3.317, 0.94, 19.9], [6.985, 5.734, 19.745], [2.449, 0.676, 15.575], [10.307, 5.32, 15.576], [10.391, 4.243, 23.471], [3.35, 9.908, 17.077], [3.39, 4.244, 23.47], [10.39, 1.858, 11.471], [5.344, 6.522, 15.444], [8.798, 5.69, 17.862], [4.529, 0.856, 17.607], [1.54, 0.309, 17.888], [10.31, 9.515, 17.331], [10.337, 0.559, 19.81], [1.375, 3.364, 14.231], [10.392, 2.799, 16.522], [1.451, 10.085, 13.953], [8.588, 9.002, 13.797], [8.452, 5.701, 13.564], [8.833, 2.858, 14.16], [8.694, 8.095, 17.301], [3.148, 4.601, 13.558], [6.42, 5.684, 12.164], [10.093, 4.477, 13.333], [8.266, 3.187, 18.006], [5.115, 1.504, 14.333], [8.511, 1.881, 15.896], [4.88, 9.508, 15.779], [7.209, 0.136, 14.82], [5.23, 9.599, 13.296], [6.453, 2.814, 16.128]]}, "notes_on_the_results": {"known_limit": "Where our DFT code holds a lanthanide's 4f shell in the core, it uses pslibrary's PAW files with an added f projector. That projector was set by agreement with VASP, so a repeat in VASP isn't wholly independent. "}, "run_times": ["melt and quench of 2 cells with the learned potential PET-MAD, 64 runs (168 atoms): 2,068 to 5,717 s each on 4 vCPUs (AMD EPYC, Intel Xeon).", "r²SCAN relaxation in our DFT code, 128 runs (168 atoms): 324 to 1,745 s each on 16 vCPUs (AMD EPYC, Intel Xeon).", "HSE06 single point in our DFT code, 4 runs (168 atoms): 558 to 1,203 s each on 16 vCPUs (AMD EPYC, Intel Xeon)."]}